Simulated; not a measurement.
{"formula": "Na7Co2O6", "space_group": "C2/c", "property": "relaxed structure and ground state", "method": {"name": "r²SCAN+D4", "program": "dft", "in_general": "The crystal is relaxed with density functional theory in a plane-wave PAW code, using r²SCAN+D4, with spin. That is r²SCAN, a meta-GGA functional, with the D4 correction for dispersion forces. DFT starts from a learned potential's guess (PET-MAD or PET-OMat) where that lies near the starting structure, and from the starting structure too where the guess goes far. A few collinear magnetic orders are tried wherever a moment survives, and the relaxation keeps the starting symmetry unless such an order lowers it. All this is at 0 K, for perfectly ordered crystals, without zero-point energy, spin–orbit coupling or a Hubbard U. D4 adds an attraction between pairs of atoms, whose strength goes by their elements, their numbers of neighbours and their estimated charges, and a term for triples. For many elements the pairs' strength can change abruptly with the number of neighbours, which put steps of up to 40 meV per atom in the energies of their measured crystals as we scaled the cells. Such steps turned up with Be, Na, Mg, K, Ca, Cr, Mn, Fe, Co, Ni, Rb, Sr, Tc, Ru, Pd, In, Sn, Cs, Ba, Eu, Re, Os, Tl and Pb, though seldom with some of them. Smaller ones, of up to about 7 meV per atom, also turned up with some of the other elements, most often Mo and W.", "caveats": ["In our tests, without D4, r²SCAN made most magnetic metals' net moments too large, a few by over half. A weak moment can be several times too large, and even a large one may not be real.", "The ground state's runs didn't search the filling of the open d or f shell, so a state of lower energy, perhaps with a gap, may have been missed."]}, "notes": ["In our tests, without D4, r²SCAN made most magnetic metals' net moments too large, a few by over half. A weak moment can be several times too large, and even a large one may not be real.", "The dispersion term of r²SCAN+D4 can change abruptly with an atom's number of neighbours. As we scaled measured crystals' cells, this put steps of up to 18 meV per atom in the energies of some with Na, and of up to 9 meV per atom in the energies of some with Co. We didn't check this crystal or its elements' references for such a step. One could make its cell and energy wrong."], "structure": {"cell": {"a": 14.511, "b": 5.695, "c": 10.474, "beta": 105.35}, "sites": [["Na", "4e", 0, 0.0726, 0.25], ["Na", "8f", 0.0595, 0.3622, 0.6506], ["Na", "8f", 0.1676, 0.407, 0.4052], ["Na", "8f", 0.2254, 0.034, 0.8071], ["Co", "8f", 0.1248, 0.1138, 0.0387], ["O", "8f", 0.0958, 0.2299, 0.8746], ["O", "8f", 0.1206, 0.2711, 0.1882], ["O", "8f", 0.1751, 0.1749, 0.584]], "relaxed_in": "r²SCAN+D4", "starting_structure": "a measured one from the Crystallography Open Database", "before_relaxation": {"space_group": "C2/c", "cell": {"a": 14.603, "b": 5.813, "c": 10.586, "beta": 104.97}, "sites": [["Na", "4e", 0, 0.0718, 0.25], ["Na", "8f", 0.0603, 0.3633, 0.6507], ["Na", "8f", 0.167, 0.4054, 0.4053], ["Na", "8f", 0.2239, 0.0334, 0.806], ["Co", "8f", 0.1238, 0.1159, 0.039], ["O", "8f", 0.0958, 0.2322, 0.8764], ["O", "8f", 0.1205, 0.2742, 0.1872], ["O", "8f", 0.1733, 0.1696, 0.5803]]}}, "values": {"volume_Å3_per_atom": 13.91, "density_g_per_cm3": 2.98, "formation_energy_eV_per_atom": -1.455, "band_gap_eV": 0.0, "magnetic_order": "antiferromagnetic", "net_spin_moment_μB_per_formula_unit": 0.0, "largest_atomic_spin_moment_μB": 2.48}, "measured": ["Measured at an unlisted temperature: a = 14.603 Å, b = 5.813 Å, c = 10.586 Å and β = 104.97° (Sofin et al., Solid State Sciences 6, 1163, 2004; COD 1534980). The relaxed volume is 3.9% smaller. In the measured cell, the relaxed fractional coordinates put every atom within 0.06 Å of its measured place."], "notes_on_the_results": {"notes": ["Relaxed Na₇Co₂O₆: space group C2/c, 30 atoms in the primitive cell, 13.91 Å³ per atom, 2.98 g/cm³", "Neighbours: Na1 has 4 O (2 at 2.32 and 2 at 2.38 Å) [NaO₄, with angles of 87, 98, 122 and 125°]. Na2 and Na3 have 4 O at 2.25 to 2.39 Å [NaO₄, with angles of 88 to 130°]. Na4 has 5 O at 2.40 to 2.59 Å [distorted NaO₅ square pyramid]. Co has 3 O (1 at 1.78, 1 at 1.81 and 1 at 1.82 Å) [CoO₃ trigonal plane]. O1, O2 and O3 have 1 Co at 1.78 to 1.82 Å and 5 Na at 2.25 to 2.59 Å. The shortest Na–Na distance is 2.90 Å, Na–Co 2.93 Å and Co–Co 3.73 Å.", "Formation energy: −1.455 eV per atom, from bcc Na (space group Im-3m), ferromagnetic fcc Co (space group Fm-3m; r²SCAN+D4 puts this form 26 meV per atom lower than hcp Co) and O₂ molecules.", "Magnetism: antiferromagnetic, with no net moment. Spins are opposed in all of the Co–Co pairs at 3.73 Å and in all at 4.22 Å. The spins form alternating (010) layers, 1.3 to 1.6 Å apart. The moments within atomic spheres, whose radii are about 0.4 of each atom's shortest bond and so grow with it, are Co ±2.48, O1 ±0.25, O2 ±0.25, O3 ±0.26 μB.", "This is the lowest state found from 12 collinear starts. On the structure relaxed from parallel spins, rougher runs with fewer k-points give the states these energies in meV per Co, by the share of Co–Co pairs that are opposed: this order (all at 3.73 Å, all at 4.22 Å and all at 5.40 Å), −11.9; all at 3.73 Å, none at 4.22 Å and none at 5.40 Å, −7.7; all at 3.73 Å, half at 4.22 Å and all at 5.40 Å, −4.9; none at 3.73 Å, all at 4.22 Å and all at 5.40 Å, −2.6; parallel, 0. With the full k-points, and relaxed only where that promised a gain, this state lies 11.9 meV per Co below parallel spins. Relaxing this order promised next to no gain, so its structure is the one to which the parallel start relaxed. The list leaves out further states, from −1.6 up.", "Band gap (r²SCAN+D4): none, or under 0.05 eV. Its Fermi level lies less than 0.1 eV above a gap of about 1.1 eV, with 2 electrons between them for every 30 atoms, and less than 0.1 eV below a gap of about 0.9 eV, with 2 holes between them for every 30 atoms. The density of states at the Fermi level, averaged over about 0.1 eV, is 0.64 per eV per atom."]}, "run_times": {"this_calculation": ["The learned potential PET-OMat, first guess at the structure, which DFT may not use (30 atoms): 11 s on 4 vCPUs (AMD EPYC).", "r²SCAN+D4 single point, 15 runs: from 9 s (30 atoms, 100 k-points, light settings) to 1.8 min (30 atoms, 240 k-points, spin-polarised) on 16 vCPUs, summing to 8.7 min.", "r²SCAN+D4 relaxation (30 atoms, 108 k-points, spin-polarised, 5 steps): 40 s on 16 vCPUs (AMD EPYC).", "r²SCAN+D4 single point with band energies (30 atoms, 240 k-points, bands at 166 k-points, spin-polarised): 2.3 min on 16 vCPUs (AMD EPYC).", "Together these used 3.1 vCPU-hours."]}}